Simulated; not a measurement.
{"formula": "BiUTe", "space_group": "P4/nmm", "property": "Bader charges", "method": {"name": "r²SCAN+rVV10, with Bader's analysis of the density", "program": "our DFT code", "known_error": "In our tests on over 100 crystals, our DFT code's and VASP's mean charges of an element differed by 0.01 e in the median, and by about 0.3 e at most, in perchlorates, where our DFT code's match a calculation with all the electrons."}, "notes": ["A Bader charge is not an oxidation state: in a salt it's usually smaller, and in an alloy it also counts how the atoms share the space.", "Our own script averages the atoms' charges, and gives any maximum of the density on a bond between two like atoms of a non-metal or metalloid to those atoms.", "Electrons between the atoms, as in an electride, count as an atom's unless the density has a maximum there.", "The values leave out spin–orbit coupling.", "The remaining notes are on the crystal's structure and ground state.", "A partly filled 5f shell has several states in r²SCAN, and a calculation can end in one that is up to 0.1 eV per atom above the lowest, with another gap and another ranking of the magnetic orders. In our tests, r²SCAN's volumes for metals with moments on uranium ran from 4% too small to 7% too large.", "DFT can miss strong correlation in the 5f bands of uranium, so the real states at the Fermi level may be quite different.", "r²SCAN+rVV10 can give a metal moments that are too large, or that the real one lacks, and can choose the wrong order."], "caution": "The crystal's structure or ground state is in some doubt; see the notes after the results.", "structure": {"origin_choice": 2, "cell": {"a": 4.423, "c": 9.37}, "sites": [["Bi", "2a", 0.75, 0.25, 0], ["U", "2c", 0.25, 0.25, 0.281], ["Te", "2c", 0.25, 0.25, 0.6287]], "relaxed_in": "r²SCAN+rVV10", "starting_structure": "a calculated one from the Materials Project"}, "values": {"mean_charges_e": {"Bi": -0.47, "U": 1.59, "Te": -1.12}, "mean_basin_volumes_Å3": {"Bi": 31.2, "U": 23.6, "Te": 36.9}}, "ground_state": {"method": "r²SCAN+rVV10", "program": "our DFT code", "energy_above_hull_meV_per_atom": 0, "magnetic_order": "ferromagnetic", "kind_of_order_is_decided_in_this_method": false}, "notes_on_the_results": {"notes": ["The remaining notes are on the crystal's structure and ground state.", "The ground state's moments on uranium are the spins alone, without the orbital moments that spin–orbit coupling brings. The real moments on uranium, and their order, may be quite different, and in many such metals they vanish.", "The magnetic order is undecided, since the lowest states are too close to rank with confidence."]}, "run_times": {"this_property": ["Our DFT code, r²SCAN+rVV10 single point with Bader charges (6 atoms, 512 k-points, spin-polarised): 2.2 min on 4 vCPUs (AMD EPYC)."]}}